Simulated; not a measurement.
{"formula": "Sc3Hf2Co2", "space_group": "C2/m", "property": "Bader charges", "method": {"name": "r²SCAN, with Bader's analysis of the density", "program": "our DFT code", "known_error": "In our tests on over 100 crystals, our DFT code's and VASP's mean charges of an element differed by 0.01 e in the median, and by about 0.3 e at most, in perchlorates, where our DFT code's match a calculation with all the electrons."}, "notes": ["Sites are numbered by element in the order of the structure's list, and are given only where an element's atoms differ by 0.05 e or more.", "A Bader charge is not an oxidation state: in a salt it's usually smaller, and in an alloy it also counts how the atoms share the space.", "Our own script averages the atoms' charges, and gives any maximum of the density on a bond between two like atoms of a non-metal or metalloid to those atoms.", "Electrons between the atoms, as in an electride, count as an atom's unless the density has a maximum there.", "The values leave out spin–orbit coupling.", "The remaining notes are on the crystal's structure and ground state.", "r²SCAN puts the magnetic metals Cr, Fe and Co too low in energy beside many of their compounds, so one that has been made can seem unstable, most of all where that element is among its competing phases.", "r²SCAN can give a metal moments that are too large, or that the real one lacks, and can choose the wrong order."], "values": {"mean_charges_e": {"Sc": 1.31, "Hf": 0.24, "Co": -2.21}, "charges_of_unlike_sites_e": {"Sc1": 1.35, "Sc2": 1.29}, "mean_basin_volumes_Å3": {"Sc": 12.8, "Hf": 23.8, "Co": 24.3}}, "structure": {"cell": {"a": 11.067, "b": 3.223, "c": 8.36, "beta": 115.56}, "sites": [["Sc", "2a", 0, 0, 0], ["Sc", "4i", 0.1156, 0, 0.4353], ["Hf", "4i", 0.3338, 0, 0.1811], ["Co", "4i", 0.3187, 0, 0.7643]], "relaxed_in": "r²SCAN", "starting_structure": "a calculated one from the Alexandria database"}, "ground_state": {"method": "r²SCAN", "program": "our DFT code", "energy_above_hull_meV_per_atom": 105, "magnetic_order": "antiferromagnetic"}, "run_times": {"this_property": ["Our DFT code, r²SCAN single point with Bader charges (14 atoms, 405 k-points, spin-polarised): 2.7 min on 16 vCPUs (AMD EPYC)."]}}